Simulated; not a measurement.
{"formula": "Sr3AlN3", "space_group": "P6_3/m", "property": "refractive index and optical absorption", "method": {"name": "r²SCAN by independent particles, moved to HSE06's gap, without excitons, local fields, phonons or spin–orbit coupling", "program": "dft", "known_error": "In our tests on 54 crystals with direct gaps over 1.2 eV, it missed the refractive index measured below the gap by 3% on average, while Abbe numbers were about a quarter too high, and absorption near the edge was often only half the measured."}, "notes": ["The onsets share the error of HSE06's gap. In our tests on 150 semiconductors to which it gave 1 to 4 eV, HSE06 missed the measured gap by 0.3 eV on average, and was up to about 1 eV too narrow in ionic ones."], "structure": {"cell": {"a": 7.603, "c": 5.37}, "sites": [["Sr", "6h", 0.359, 0.0733, 0.25], ["Al", "2c", "1/3", "2/3", 0.25], ["N", "6h", 0.1061, 0.6951, 0.25]], "relaxed_in": "r²SCAN", "starting_structure": "a calculated one from the Materials Project"}, "values": {"refractive_index_at_long_wavelengths": 2.35, "electronic_permittivity": 5.51, "refractive_index_at_589_nm": 2.64, "refractive_index_at_589_nm_by_polarisation": {"across c": 2.77, "along c": 2.35}, "birefringence_at_long_wavelengths": 0.269, "birefringence_at_589_nm": 0.424, "abbe_number": null, "onset_of_direct_absorption_at_1_per_μm_eV": 1.77, "onset_above_band_gap_eV": 0.4, "onset_of_direct_absorption_at_10_per_μm_eV": 2.64, "direct_absorption_at_589_nm_per_μm": 5.6, "efficiency_of_an_ideal_solar_cell_0.5_μm_thick_by_direct_absorption_percent": 20.1}, "ground_state": {"method": "r²SCAN", "program": "dft", "energy_above_hull_meV_per_atom": 49, "magnetic_order": "none"}, "notes_on_the_results": {"notes": ["Every transition is moved up by 0.59 eV, which makes the least direct gap 1.40 eV, as in HSE06. The band gap in HSE06 is 1.37 eV, and without phonons nothing is absorbed between the two.", "The transition across r²SCAN's least direct gap, at Γ, is forbidden or nearly so: its Kane energy 2|p|²/m is under 0.01 eV. The first transition at that point whose mean Kane energy is 1 eV or more lies 0.36 eV higher.", "Direct absorption that is under 1 per μm, but can still matter in a thick piece, begins at the least direct gap of 1.40 eV.", "Some polarisation reaches 1 per μm at 1.76 eV, and at 2.25 eV all of them do, a spread of 0.49 eV. By axis, it is first reached at 1.76 eV across c and 2.25 eV along c.", "Up to 8 eV, the mean ε₂, smoothed by 0.1 eV, has peaks of 4.7 at 3.3 eV, 6.6 at 4.0 eV, 4.9 at 6.4 eV and 4.0 at 7.2 eV.", "Light of 589 nm lies above the direct gap, so the index there is the real part of a complex one, which we haven't tested and which can change fast with the wavelength. The mean index doesn't rise from 656 nm to 486, where it is 2.68 and 2.65, so it has no Abbe number.", "Sunlight (AM1.5G) offers 34.1 mA/cm² above the band gap of 1.37 eV, of which a film 500 nm thick on a mirror, with no reflection at its front, absorbs 20.7. With only the radiative loss of a perfect absorber with that gap, a film's efficiency would be 20.1%.", "The remaining notes are on the crystal's structure and ground state.", "Another structure of this formula, one built by analogy with a form of Ca₃AlN₃, in space group P2_1/c, lies 35 meV per atom below the crystal.", "At its size, the gap in r²SCAN is typically 20 to 40% too narrow, by our tests, and can be under half the real one."]}, "run_times": {"this_property": ["HSE06 single point with band energies (14 atoms, 80 k-points, bands at 3 k-points): 21 s on 16 vCPUs (AMD EPYC).", "r²SCAN single point with independent-particle optics (14 atoms, 175 k-points, 131 bands, k·p interpolation between the k-points): 65 s on 4 vCPUs (AMD EPYC).", "r²SCAN single point with independent-particle optics (14 atoms, 175 k-points, 1 k-point for the optics, 50 empty bands): 10 s on 4 vCPUs (AMD EPYC).", "Together these used 11 vCPU-minutes."]}}